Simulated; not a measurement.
{"formula": "ZnSn2Se4", "space_group": "C2", "property": "piezoelectric response", "method": {"name": "r²SCAN+rVV10, from the Berry phases and stresses of strained cells, the Born charges and the vibrations at Γ, at 0 K, with the response to a field in r²SCAN", "program": "dft", "known_error": "In our tests of r²SCAN on three crystals like wurtzite, d₃₃ was 2 to 20% from the measured one, and a soft crystal's coefficients, or those whose electrons' and atoms' parts largely cancel, can be much further off."}, "notes": ["The coefficients are the independent ones of one domain, in Voigt's notation, with x along a and y in the plane of a and b. e is for a held strain, and d for a free crystal. Both change sign in the inverted crystal.", "The values leave out spin–orbit coupling."], "caution": "Some of these results are doubtful; see the notes after them.", "structure": {"cell": {"a": 8.092, "b": 9.977, "c": 6.256, "beta": 127.75}, "sites": [["Zn", "2a", 0, 0, 0], ["Sn", "2b", 0, 0.2877, 0.5], ["Sn", "2b", 0, 0.749, 0.5], ["Se", "4c", 0.2312, 0.8726, 0.9487], ["Se", "4c", 0.2304, 0.0944, 0.4684]], "relaxed_in": "r²SCAN+rVV10", "starting_structure": "a calculated one from the Alexandria database"}, "values": {"largest_longitudinal_e_C_per_m2": 0.3, "largest_longitudinal_d_pC_per_N": 25.4, "largest_shear_d_pC_per_N": 30.7, "size_of_hydrostatic_d_pC_per_N": 9.0, "largest_longitudinal_g_mV_m_per_N": 223, "largest_thickness_coupling_k2_percent": 2.9, "largest_shear_thickness_coupling_k2_percent": 4.3, "largest_clamped_film_e31f_C_per_m2": 0.41, "largest_harvesting_figure_GPa": 1.5, "e_C_per_m2": {"e14": -0.14, "e16": -0.17, "e21": 0.03, "e22": -0.3, "e23": 0.07, "e25": -0.05, "e34": -0.06, "e36": 0.22}, "d_pC_per_N": {"d14": -13.7, "d16": -8.1, "d21": 10.4, "d22": -25.4, "d23": 6.0, "d25": -12.1, "d34": -5.6, "d36": 10.4}, "elastic_constants_GPa": {"C11": 50.7, "C12": 22.9, "C13": 17.5, "C22": 28.7, "C23": 26.3, "C33": 95.7, "C44": 10.1, "C55": 12.2, "C66": 21.0, "C15": 2.0, "C25": -2.6, "C35": 1.1, "C46": -0.2}}, "ground_state": {"method": "r²SCAN+rVV10", "program": "dft", "energy_above_hull_meV_per_atom": 112, "magnetic_order": "none"}, "notes_on_the_results": {"notes": ["The longitudinal e is largest in size along b, at −0.30 C/m². Of that, +0.11 comes from the electrons with the atoms held, and −0.41 from the atoms' shifts, to which the vibration at 170 cm⁻¹ (74% Se and 17% Sn, by kinetic energy) gives −0.44.", "A plate's most nearly longitudinal thickness vibration has a coupling k² of up to 2.9%, with the plate's normal along b. Along it, the static permittivity with the cell held is 11.9, and the stiffness against stretching is 29 GPa. A shear thickness vibration's k² is up to 4.3%, with the normal along (x, y, z) = (−0.58, 0.80, 0.18). Its motion is along (x, y, z) = (0.57, 0.71, −0.42), with an e of 0.17 C/m² in size and a stiffness at zero field of 5.7 GPa. The static permittivity along that normal is 12.9.", "In a film that its substrate holds in the plane, the transverse coefficient e₃₁,f, which is the charge on its faces for a stretch in the plane, is up to 0.41 C/m² in size, with the film's normal along (x, y, z) = (0.45, 0.89, 0.10). With that normal, e₃₁,f is +0.41 C/m² for a stretch along (x, y, z) = (−0.27, 0.02, 0.96), against +0.16 for one across that. Of the +0.41, −0.25 comes from the electrons with the atoms held, and +0.66 from the atoms' shifts, to which the vibration at 170 cm⁻¹ (74% Se and 17% Sn, by kinetic energy) gives +0.41. The harvesting figure e₃₁,f²/ε is up to 1.5 GPa, with the normal along (x, y, z) = (0.40, 0.91, 0.08), where the film's relative permittivity is 12.8.", "In size, the largest longitudinal d is 25.4 pC/N, along b. The largest voltage coefficient g of a plate with electrodes on its faces, which is d over the free crystal's permittivity, both along its normal, is 223 mV m/N, along b. The largest shear coefficient of any cut is 30.7 pC/N in size, with the field along (x, y, z) = (−0.55, 0.79, 0.27), and the shear in a plane that contains the field. The hydrostatic coefficient, which is the polarisation that an equal pressure on all sides gives, is 9.0 pC/N in size. For a field along the polar axis, in whichever sense gives the larger result, the least of the three principal strain coefficients is −14.6 pC/N.", "A run warned that its k-mesh is coarse for the Berry phase, since the states at two neighbouring points overlap by only 0.72. So e and the figures that follow from it may be off, by an amount that we haven't tested.", "The remaining notes are on the crystal's structure and ground state.", "In r²SCAN+rVV10, a gap as narrow as this crystal's is often half the real one, or less."]}, "run_times": {"this_property": ["r²SCAN+rVV10 finite-difference Γ-point phonons with their ground state (7 atoms, 5×5×5 k-mesh): 55 s on 16 vCPUs (AMD EPYC).", "r²SCAN DFPT permittivity and Born charges with their ground state (7 atoms, 5×5×5 k-mesh, 432-point k-mesh for the density and further k-points of its own for the field's response): 5.1 min on 16 vCPUs (Intel Xeon).", "r²SCAN+rVV10 single point with Berry-phase polarisation, 9 runs (7 atoms, 392 k-points): 17 to 36 s each on 16 vCPUs (Intel Xeon), summing to 3.9 min.", "Together these used 2.6 vCPU-hours."]}}